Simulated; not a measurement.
{"formula": "C16H12BrNO5S", "space_group": "P-1", "property": "refractive index and optical absorption", "method": {"name": "r²SCAN+rVV10 by independent particles, moved to HSE06's gap, without excitons, local fields, phonons or spin–orbit coupling", "program": "dft", "known_error": "In our tests on three crystals of molecules or rare-gas atoms the refractive index was 6 to 9% too high, partly because their relaxed cells are denser than the measured ones."}, "notes": ["Local fields, which are strong in a molecule or a molecular ion, would lower the index most along its bonds, and can halve the birefringence, though they hardly changed a carbonate's.", "The onsets rest on HSE06's gap, which is too narrow in such crystals, and leave out excitons, which lower a real edge and so take back much of that error, or reverse it. In our two tests, that gap lay 0.3 and 0.4 eV above the measured edge of absorption.", "Coordinates of k are in the reciprocal axes of the conventional cell.", "The remaining notes are on the crystal's structure and ground state.", "In a crystal of molecules, the gap in r²SCAN+rVV10 was typically 35 to 45% narrower than by G₀W₀ in our tests."], "values": {"refractive_index_at_long_wavelengths": 1.8, "electronic_permittivity": 3.22, "refractive_index_at_589_nm": 1.85, "refractive_index_at_589_nm_by_polarisation": {"at 26° from c": 1.74, "at 39° from a": 1.8, "at 10° from b": 2.0}, "birefringence_at_long_wavelengths": 0.224, "birefringence_at_589_nm": 0.255, "abbe_number": 18, "onset_of_direct_absorption_at_1_per_μm_eV": 3.51, "onset_above_band_gap_eV": 0.01, "onset_of_direct_absorption_at_10_per_μm_eV": 3.6, "direct_absorption_at_589_nm_per_μm": 0, "efficiency_of_an_ideal_solar_cell_0.5_μm_thick_by_direct_absorption_percent": 1.2}, "structure": {"cell": {"a": 5.254, "b": 11.633, "c": 12.675, "alpha": 88.6, "beta": 79.01, "gamma": 83.1}, "sites": [["C", "2i", 0.0075, 0.3834, 0.1514], ["C", "2i", 0.056, 0.2589, 0.1345], ["C", "2i", 0.0626, 0.5828, 0.1342], ["C", "2i", 0.0945, 0.7925, 0.3861], ["C", "2i", 0.1305, 0.6791, 0.4229], ["C", "2i", 0.1688, 0.7928, 0.7913], ["C", "2i", 0.1594, 0.4691, 0.1078], ["C", "2i", 0.1804, 0.3897, 0.7992], ["C", "2i", 0.2107, 0.8792, 0.4262], ["C", "2i", 0.2369, 0.5901, 0.7819], ["C", "2i", 0.2832, 0.6511, 0.5], ["C", "2i", 0.3094, 0.9765, 0.7985], ["C", "2i", 0.3335, 0.4754, 0.7568], ["C", "2i", 0.3627, 0.8528, 0.5039], ["C", "2i", 0.3977, 0.7387, 0.5396], ["C", "2i", 0.4574, 0.0458, 0.8572], ["H", "2i", 0.0268, 0.1849, 0.6731], ["H", "2i", 0.0387, 0.6117, 0.3923], ["H", "2i", 0.0942, 0.8366, 0.7239], ["H", "2i", 0.1806, 0.9674, 0.3974], ["H", "2i", 0.254, 0.2999, 0.7814], ["H", "2i", 0.3099, 0.563, 0.5291], ["H", "2i", 0.3457, 0.4454, 0.0553], ["H", "2i", 0.3241, 0.0882, 0.9258], ["H", "2i", 0.3908, 1.01, 0.1123], ["H", "2i", 0.4519, 0.9184, 0.5379], ["H", "2i", 0.5399, 0.1118, 0.8035], ["H", "2i", 0.5228, 0.4519, 0.7074], ["O", "2i", 0.2215, 0.0067, 0.7196], ["O", "2i", 0.2304, 0.2019, 0.0749], ["O", "2i", 0.2786, 0.8713, 0.8466], ["O", "2i", 0.2718, 0.4059, 0.3773], ["O", "2i", 0.298, 0.1948, 0.3402], ["N", "2i", 0.3574, 0.6914, 0.7541], ["S", "2i", 0.4209, 0.2943, 0.3585], ["Br", "2i", 0.2597, 0.7034, 0.076]], "relaxed_in": "r²SCAN+rVV10", "starting_structure": "a measured one from the Crystallography Open Database"}, "ground_state": {"method": "r²SCAN+rVV10", "program": "dft", "energy_above_hull_meV_per_atom": 287, "magnetic_order": "none"}, "notes_on_the_results": {"notes": ["Every transition is moved up by 0.79 eV, which makes the least direct gap 3.51 eV, as in HSE06. That is also its band gap, to within 0.02 eV.", "The transition across r²SCAN+rVV10's least direct gap, at the zone-boundary point k = (0.5, 0, 0), is weak: its Kane energy 2|p|²/m is 0.45 eV, as a mean over polarisations. That is summed over the 2 transitions within about 0.03 eV of the lowest. The first transition at that point whose mean Kane energy is 1 eV or more lies 1.00 eV higher. But absorption is strong just above that gap, so the transition across the least direct gap doesn't describe the edge.", "Some polarisation reaches 1 per μm at 3.51 eV, and at 4.51 eV all of them do, a spread of 1.00 eV. The first polarisation lies at 48° from a and the last at 20° from a, 68° apart. In between, the strongest absorption falls back to 0.00 per μm, at 4.02 eV.", "Up to 11 eV, the mean ε₂, smoothed by 0.1 eV, has 5 peaks, of which the lowest in energy and the most prominent are 1.3 at 3.7 eV, 2.7 at 4.7 eV, 3.4 at 5.5 eV and 3.6 at 6.4 eV.", "The remaining notes are on the crystal's structure and ground state.", "Its volume ends 5% smaller than in the measured structure from which it began. The calculation leaves out thermal and zero-point expansion."]}, "run_times": {"this_property": ["HSE06 single point with band energies (72 atoms, 12 k-points, bands at 6 k-points): 63 s on 32 vCPUs (Intel Xeon).", "r²SCAN+rVV10 single point with independent-particle optics (72 atoms, 32 k-points, 303 bands, k·p interpolation between the k-points): 42 s on 16 vCPUs (AMD EPYC).", "r²SCAN+rVV10 single point with independent-particle optics (72 atoms, 32 k-points, 1 k-point for the optics, 102 empty bands): 37 s on 16 vCPUs (AMD EPYC).", "Together these used 55 vCPU-minutes."]}}